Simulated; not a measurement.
{"reaction": "[Al(vinyl)3]2 → 2 Al(vinyl)3", "what": "Splitting the dimer of trivinylaluminium, in the gas", "ligands": {"vinyl": "vinyl"}, "about": "Each species is calculated as one uncharged molecule in vacuum, in its lowest form found, whatever its form in a real solid, liquid or vapour. Molecules are chosen to fill series, and some have never been made.", "series": ["Splitting the dimer of M(vinyl)3, in the gas", "Splitting the dimer of AlZ3, in the gas"], "method": {"program": "The DFT code, in Gaussian basis sets, with all electrons and scalar relativity (X2C).", "structures": "Shapes, conformers and spins were searched with the learned potential OrbMol-v2. The lowest few of each spin were then relaxed in PBE0-D3(BJ), which also gave the harmonic vibrations. That used x2c-TZVPPall on C and H, and the energies' basis on other atoms.", "energies": "Single points on those structures, each with a search for lower electronic states, in x2c-TZVPPall (quadruple zeta from K on) with added diffuse functions, and with no counterpoise correction. Open shells are unrestricted, and so is a singlet where that lowers it. Each species has the spin that is lowest in ωB97M-V, which is the main method. ωB97M(2) is a double hybrid.", "CCSD(T)": "On restricted Hartree–Fock orbitals, in x2c-TZVPPall, plus MP2's change on going to x2c-QZVPPall with added diffuse functions. Hf to Hg instead have cc-pwCVTZ-PP and cc-pwCVQZ-PP, with core potentials. The valence is correlated, with any shells just under it, and the rest is frozen. It isn't extrapolated to a complete basis.", "thermal_terms": "An ideal gas at 1 bar, of rigid rotors with PBE0-D3(BJ)'s unscaled harmonic vibrations. The entropy of modes under about 100 cm⁻¹ is damped by Grimme's formula. Only one conformer counts, so entropies and free energies of floppy molecules are rough. All the methods share these terms, and the spin–orbit shift.", "charges_and_bond_orders": "Intrinsic charges and spin populations come from the DFT code's own form of intrinsic atomic orbitals, and bond orders are Wiberg–Mayer indices in similar orbitals.", "spin_orbit_coupling": "Only degenerate radicals' first-order lowering is counted, from their PBE0 orbitals, or for a free atom from the DFT code's built-in PBE atom."}, "check_against_measurements": "This reaction counts as unchecked, as the check had too few cases like it. On 20 measured enthalpies of splitting dimers (halides of Li, Na, K, Al, Ga, In, Sn and Fe, and Al2Me6), ωB97M-V is off by a mean of 5 kJ/mol (3.1%), and passes the marks that were set beforehand.", "check_of_the_search": "Of 139 random reactions that were searched again, with 2.5 times the effort and other random starts, 0 of 263 species and 2 of 32 saddles came out over 4 kJ/mol lower. The largest fall in a barrier was 41 kJ/mol (13%). The reaction enthalpies moved by a mean of 0.1 kJ/mol (0.04%). That leaves out 1 whose repeat hadn't ended.", "products_less_reactants": {"enthalpy_at_298_K_kJ_per_mol": {"ωB97M-V": 98.6, "PBE0-D3(BJ)": 111.4, "r²SCAN-D4": 113.1, "ωB97M(2)": 94.3, "CCSD(T)": 96.3}, "agreement": "The 5 values agree on its sign. They span 19 kJ/mol, or 19% of ωB97M-V's.", "its_parts_kJ_per_mol": {"ωB97M-V electronic energy": 103.3, "spin–orbit shift": 0.0, "PBE0-D3(BJ) zero-point energy": -4.7, "heating to 298 K": 0.0}, "PBE0-D3(BJ)_entropy_at_298_K_J_per_mol_K": 172, "ωB97M-V_Gibbs_energy_at_1_bar_kJ_per_mol": {"298 K": 47, "500 K": 12, "700 K": -22}, "D3(BJ)_dispersion's_part_of_PBE0's_value_kJ_per_mol": 30.8}, "ceilings_on_the_rate": {"method": "A rough ceiling, as no path was searched: the equilibrium constant, times the rate at which the two products would rejoin if every collision of hard spheres 5 Å across did so, and at most kT/h. A barrier to rejoining, a change of spin or the need to line up makes the real rate lower, perhaps by powers of ten. It's the forward rate alone, in the high-pressure limit, so a small molecule at a reactor's pressure can be far slower, and a surface far faster. The rates aren't checked against measurements, and an error of 10 kJ/mol changes one 8-fold at 300 °C. The methods share their entropies, whose error can be tenfold too, and isn't in the spread.", "200 °C": {"log10_of_the_rate_per_s": {"ωB97M-V": 7.6, "PBE0-D3(BJ)": 6.2, "r²SCAN-D4": 6.0, "ωB97M(2)": 8.0, "CCSD(T)": 7.8}, "spread_across_methods_in_powers_of_ten": 2.1, "in_ωB97M-V": {"set_by": "the products' parting", "ΔH_kJ_per_mol": 96, "log10_of_the_prefactor_of_exp(−ΔH/RT)_per_s": 18.1}}, "300 °C": {"log10_of_the_rate_per_s": {"ωB97M-V": 9.4, "PBE0-D3(BJ)": 8.2, "r²SCAN-D4": 8.1, "ωB97M(2)": 9.8, "CCSD(T)": 9.6}, "spread_across_methods_in_powers_of_ten": 1.7, "in_ωB97M-V": {"set_by": "the products' parting", "ΔH_kJ_per_mol": 94, "log10_of_the_prefactor_of_exp(−ΔH/RT)_per_s": 18.0}}, "400 °C": {"log10_of_the_rate_per_s": {"ωB97M-V": 10.7, "PBE0-D3(BJ)": 9.7, "r²SCAN-D4": 9.6, "ωB97M(2)": 11.0, "CCSD(T)": 10.9}, "spread_across_methods_in_powers_of_ten": 1.5, "in_ωB97M-V": {"set_by": "the products' parting", "ΔH_kJ_per_mol": 93, "log10_of_the_prefactor_of_exp(−ΔH/RT)_per_s": 17.9}}}, "species": [{"species": "[Al(vinyl)3]2", "name": "trivinylaluminium dimer", "formula": "C12H18Al2", "spin": "singlet", "starts_relaxed": {"by the learned potential": 80, "by DFT, until clearly higher": 3}, "in_PBE0-D3(BJ)": {"bonds_to_the_centre": [{"ligand": "vinyl", "count": 2, "binds": "bridging", "distances_Å": {"Al–C": [2.11, 2.125]}, "sum_of_those_bonds'_orders": 0.91, "ligand's_intrinsic_charge_e": -0.26}, {"ligand": "vinyl", "count": 4, "distances_Å": {"Al–C": 1.957}, "bond_order": 0.81, "relaxed_force_constant_N_per_m": 230, "ligand's_intrinsic_charge_e": -0.36}], "angles_degrees": {"C–Al–C": [99, 105, 107, 111, 122]}, "distance_between_the_centres_Å": 2.613, "bond_order_between_the_centres": 0.18, "centre's_charge_e": {"intrinsic": 0.97, "Bader": 2.34}, "dipole_moment_D": 0.09, "highest_filled_level_eV": -7.45, "orbital_gap_eV": 5.88, "zero_point_energy_kJ_per_mol": 666.2, "entropy_at_298_K_J_per_mol_K": 623, "strongest_harmonic_infrared_bands_[cm⁻¹,km/mol]": [[405, 204], [468, 185], [536, 292], [696, 140], [999, 129]], "atoms_Å": "Al 0.000 0.000 0.000; C 0.592 2.739 -0.919; C -0.458 2.008 -0.522; H 1.341 2.333 -1.592; H 0.760 3.761 -0.586; H -1.141 2.508 0.168; C 2.871 -0.225 -0.388; C 1.668 -0.577 -0.846; H 3.799 -0.557 -0.849; H 2.993 0.419 0.481; H 1.668 -1.225 -1.722; C 0.641 -0.684 2.720; C -0.254 -0.086 1.931; H 1.536 -1.151 2.317; H 0.529 -0.742 3.801; H -1.120 0.354 2.427; Al -1.477 0.865 -1.974; C -1.445 -2.058 -1.613; C -1.659 -0.953 -0.887; H -0.626 -2.119 -2.324; H -2.077 -2.941 -1.544; H -2.520 -0.995 -0.217; C -0.839 0.093 -4.701; C -0.369 0.616 -3.567; H -0.228 -0.033 -5.592; H -1.871 -0.237 -4.800; H 0.681 0.910 -3.583; C -3.770 2.079 -3.222; C -3.293 1.569 -2.085; H -3.165 2.131 -4.124; H -4.781 2.470 -3.315; H -3.974 1.562 -1.233"}}, {"species": "Al(vinyl)3", "name": "trivinylaluminium", "formula": "C6H9Al", "spin": "singlet", "starts_relaxed": {"by the learned potential": 48, "by DFT, until clearly higher": 2}, "in_PBE0-D3(BJ)": {"bonds_to_the_centre": [{"ligand": "vinyl", "count": 3, "distances_Å": {"Al–C": 1.943}, "bond_order": 0.84, "relaxed_force_constant_N_per_m": 245, "ligand's_intrinsic_charge_e": -0.35}], "angles_degrees": {"C–Al–C": [120]}, "centre's_charge_e": {"intrinsic": 1.05, "Bader": 2.31}, "dipole_moment_D": 0.0, "highest_filled_level_eV": -7.77, "orbital_gap_eV": 6.24, "zero_point_energy_kJ_per_mol": 330.7, "entropy_at_298_K_J_per_mol_K": 397, "strongest_harmonic_infrared_bands_[cm⁻¹,km/mol]": [[503, 101], [695, 259], [1012, 137], [1442, 71], [3104, 87]], "atoms_Å": "Al 0.000 0.000 0.000; C -0.326 2.468 1.420; C 0.408 1.832 0.503; H -1.169 1.991 1.914; H -0.130 3.493 1.729; H 1.229 2.401 0.069; C -1.785 -2.187 0.498; C -1.490 -0.928 0.833; H -2.610 -2.740 0.942; H -1.208 -2.734 -0.243; H -2.131 -0.471 1.588; C 2.109 -0.281 -1.920; C 1.082 -0.904 -1.337; H 2.376 0.744 -1.672; H 2.738 -0.752 -2.673; H 0.900 -1.929 -1.659"}}], "notes_on_the_results": {"remarks": ["The dimer is bridged by 2 vinyl."]}, "run_times": ["search over shapes, conformers and spins, with the learned potential OrbMol-v2, 2 runs (16 to 32 atoms): 242 to 1,221 s each on 4 vCPUs (AMD EPYC).", "PBE0-D3(BJ) relaxations and vibrations, in the DFT code (32 atoms): 588 s on 16 vCPUs (AMD EPYC).", "single points in four functionals, with PBE0's charges and bond orders, in the DFT code (32 atoms): 191 s on 16 vCPUs (AMD EPYC).", "PBE0-D3(BJ) relaxations and vibrations, in the DFT code (16 atoms): 124 s on 8 vCPUs (AMD EPYC).", "single points in four functionals, with PBE0's charges and bond orders, in the DFT code (16 atoms): 76 s on 8 vCPUs (AMD EPYC).", "CCSD(T) in a triple-zeta basis, and MP2 in a quadruple-zeta one, in the DFT code (32 atoms): 75 s on one H200.", "CCSD(T) in a triple-zeta basis, and MP2 in a quadruple-zeta one, in the DFT code (16 atoms): 134 s on 16 vCPUs (AMD EPYC)."]}